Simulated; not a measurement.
{"formula": "AgSbS2", "space_group": "C2/c", "property": "self-trapping of a carrier as a small polaron", "of": {"carrier": "hole"}, "method": {"name": "r²SCAN supercell at one k-point, searched from several distortions in PBEsol, with the carrier's self-interaction avoided by taking its energy from an orbital of the distorted, neutral cell and its forces from a run with a twentieth of it", "program": "VASP 6.6.1, with our DFT code for the permittivities", "known_error": "In 34 cases in oxides and halides, of which only three were free holes, it agreed with measurement on whether a carrier traps itself."}, "notes": ["A starting distortion around a single atom was calculated for S, Ag and Sb.", "Only a few of the crystal's bonds and sites were distorted, so a trap elsewhere isn't ruled out.", "The values leave out spin–orbit coupling.", "The remaining notes are on the crystal's structure and ground state.", "r²SCAN puts Cu's and Ag's filled d levels too high, so such a compound's gap is typically 0.6 to 1.1 eV too narrow, and can close."], "caution": "The crystal's structure or ground state is in some doubt; see the notes after the results.", "structure": {"cell": {"a": 12.796, "b": 4.627, "c": 13.274, "beta": 98.65}, "sites": [["Ag", "4a", 0, 0, 0], ["Ag", "4e", 0, 0.4918, 0.25], ["Sb", "8f", 0.2451, 0.0244, 0.8722], ["S", "8f", 0.1087, 0.3075, 0.4142], ["S", "8f", 0.1439, 0.1522, 0.699]], "relaxed_in": "r²SCAN", "starting_structure": "a measured one from the Crystallography Open Database"}, "values": {"trapping_energy_eV": 0.0}, "ground_state": {"method": "r²SCAN", "program": "our DFT code", "energy_above_hull_meV_per_atom": 0, "magnetic_order": "none"}, "notes_on_the_results": {"notes": ["The supercell has 80 atoms, and its images lie 12.8 Å apart. In that cell, at one mean-value k-point, away from Γ, VASP relaxed seven starting distortions with PBEsol, in which none bound the hole, and then the likeliest of them with r²SCAN. In r²SCAN, at that k-point, the undistorted cell's highest filled orbital is 51% on S, 38% on Ag and 11% on Sb, counting only what lies within spheres about the atoms.", "No self-trapped hole was found. From the likeliest starting structure it spread too far to count as localised in both functionals, even when the forces that it exerts on the atoms were artificially increased. So the trapping energy is given as 0. A large polaron, wider than the cell, isn't ruled out.", "The remaining notes are on the crystal's structure and ground state.", "Learned potentials relaxed some other structures of this formula and put them higher, and DFT didn't calculate them, so one may still be lower."]}, "run_times": {"this_property": ["Our DFT code, r²SCAN single point (16 atoms, 30 k-points): 12 s on 4 vCPUs (AMD EPYC).", "Our DFT code, r²SCAN DFPT Γ-point phonons, permittivity and Born charges with their ground state (16 atoms, 40 k-points, further k-points of its own for the field's response): 3.3 min on 16 vCPUs (AMD EPYC).", "pydefect, finite-size charge corrections: 3 s on 4 vCPUs (AMD EPYC)."]}}